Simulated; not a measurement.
{"formula": "YRhH6", "space_group": "R-3m", "property": "band gap", "method": {"name": "HSE06, without phonons or spin–orbit coupling, but for the values that name the coupling", "program": "dft", "known_error": "In our tests on 13 compounds of Ru, Rh or Os without moments, to which it gave under 2.3 eV, HSE06's gap was always wider than the measured one, by 0.35 eV on average."}, "notes": ["Coordinates of k are in the reciprocal axes of the conventional cell."], "values": {"band_gap_eV": 1.9, "gap_type": "indirect", "valence_top_at": "Γ", "conduction_bottom_at": "zone-boundary point k = (0, 0.5, 1)", "least_direct_gap_eV": 2.96, "least_direct_gap_at": "Γ", "band_gap_with_spin_orbit_eV": 1.82}, "structure": {"cell": {"a": 4.425, "c": 11.633}, "sites": [["Y", "3a", 0, 0, 0], ["Rh", "3b", 0, 0, 0.5], ["H", "18h", 0.1579, 0.8421, 0.2458]], "relaxed_in": "r²SCAN", "starting_structure": "a calculated one from the Alexandria database"}, "ground_state": {"method": "r²SCAN", "program": "dft", "energy_above_hull_meV_per_atom": 0, "band_gap_eV": 1.46, "magnetic_order": "none"}, "notes_on_the_results": {"notes": ["The gap with spin–orbit coupling is HSE06's, less the 0.08 eV that the coupling takes from the gap in r²SCAN on this structure."]}, "run_times": {"this_property": ["HSE06 single point with band energies (8 atoms, 6×6×6 k-mesh, bands at 1 k-point): 8 s on 16 vCPUs (Intel Xeon).", "r²SCAN+SOC single point with band energies (8 atoms, 5×5×5 k-mesh, with a search for the band edges over many further k-points): 4 s on 16 vCPUs (Intel Xeon).", "Together these used 3.2 vCPU-minutes.", "Of these, the runs added for a study of the band edges with spin–orbit coupling (methods run: r²SCAN+SOC) used 64 vCPU-seconds.", "A calculation may also rest on runs that weren't added for it."]}}